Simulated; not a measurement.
{"formula": "K2ReH9", "space_group": "P-62m", "property": "relaxed structure and ground state", "method": {"name": "r²SCAN+D3", "program": "dft", "in_general": "The crystal is relaxed with density functional theory in a plane-wave PAW code, using r²SCAN+D3, with spin. That is r²SCAN, a meta-GGA functional, with the D3(BJ) correction for dispersion forces. DFT starts from a learned potential's guess (PET-MAD or PET-OMat) where that lies near the starting structure, and from the starting structure too where the guess goes far. A few collinear magnetic orders are tried wherever a moment survives, and the relaxation keeps the starting symmetry unless such an order lowers it. All this is at 0 K, for perfectly ordered crystals, without zero-point energy, spin–orbit coupling or a Hubbard U. D3 adds an attraction between pairs of atoms, whose strength goes by their elements and their numbers of neighbours. It is used with Becke–Johnson damping and without its three-body term. D4 has one, but its pair terms differ too, since they depend on charges and have other fitted numbers. In the binding between layers, chains or molecules, that difference outweighed the triples in about half of 38 crystals that we compared. For some elements the pairs' strength can change abruptly with the number of neighbours, which put steps of up to 75 meV per atom in the energies of their measured crystals as we scaled the cells. Such steps turned up with Cr, Mn, Fe, Co, Ni, Ge, Mo, Tc, Ru, Pd, In, Sn, W, Re, Tl and Pb, though seldom with some of them."}, "notes": ["The dispersion term of r²SCAN+D3 can change abruptly with an atom's number of neighbours. As we scaled measured crystals' cells, this put steps of up to 8 meV per atom in the energies of some with Re. We didn't check this crystal or its elements' references for such a step. One could make its cell and energy wrong."], "values": {"volume_Å3_per_atom": 11.61, "density_g_per_cm3": 3.26, "formation_energy_eV_per_atom": -0.34, "band_gap_eV": 5.61, "least_direct_gap_eV": 5.73, "magnetic_order": "none"}, "structure": {"cell": {"a": 9.419, "c": 5.439}, "sites": [["K", "3f", 0.4072, 0, 0], ["K", "3g", 0.7368, 0, 0.5], ["Re", "1a", 0, 0, 0], ["Re", "2d", "1/3", "2/3", 0.5], ["H", "3f", 0.8224, 0, 0], ["H", "6i", 0.1282, 0, 0.2182], ["H", "6k", 0.1424, 0.5076, 0.5], ["H", "12l", 0.2213, 0.6899, 0.2752]], "relaxed_in": "r²SCAN+D3", "starting_structure": "a measured one from the Crystallography Open Database", "before_relaxation": {"space_group": "P-62m", "cell": {"a": 9.599, "c": 5.549}, "sites": [["K", "3f", 0.4124, 0, 0], ["K", "3g", 0.7373, 0, 0.5], ["Re", "1a", 0, 0, 0], ["Re", "2d", "1/3", "2/3", 0.5], ["H", "3f", 0.825, 0, 0], ["H", "6i", 0.1288, 0, 0.2077], ["H", "6k", 0.1442, 0.5127, 0.5], ["H", "12l", 0.2238, 0.6916, 0.2805]]}}, "measured": ["Measured at an unlisted temperature: a = 9.599 Å and c = 5.549 Å (Bronger et al., Zeitschrift für anorganische und allgemeine Chemie 625, 1143, 1999; COD 1520899). The relaxed volume is 5.6% smaller. In the measured cell, the relaxed fractional coordinates put every atom within 0.06 Å of its measured place."], "notes_on_the_results": {"notes": ["Relaxed K₂ReH₉: space group P-62m, 36 atoms in the primitive cell, 11.61 Å³ per atom, 3.26 g/cm³", "Neighbours: K1 has 14 H at 2.85 to 2.97 Å. K2 has 14 H at 2.64 to 3.06 Å. Re1 and Re2 have 9 H at 1.67 to 1.70 Å [ReH₉ tricapped trigonal prism]. H1 has 1 Re at 1.67 Å and 2 K at 2.84 Å. H2 and H4 have 1 Re at 1.69 to 1.70 Å and 3 K at 2.64 to 2.95 Å. H3 has 1 Re at 1.67 Å and 4 K (2 at 2.97, 1 at 3.04 and 1 at 3.06 Å). The shortest K–Re distance is 3.52 Å.", "Formation energy: −0.340 eV per atom, from bcc K (space group Im-3m), hcp Re (space group P6_3/mmc) and H₂ molecules.", "Magnetism: no moments survive from a start with parallel spins.", "Band gap (r²SCAN+D3): 5.61 eV, indirect, from L to K. The least direct gap is 5.73 eV, at H."]}, "run_times": {"this_calculation": ["The learned potential PET-MAD, first guess at the structure, which DFT may not use (36 atoms): 11 s on 4 vCPUs (AMD EPYC).", "r²SCAN+D3 single point, 2 runs (36 atoms): 23 s (112 k-points) and 49 s (36 k-points, spin-polarised) on 4 vCPUs (AMD EPYC).", "r²SCAN+D3 relaxation (36 atoms, 36 k-points, 5 steps): 9 s on 16 vCPUs (AMD EPYC).", "r²SCAN+D3 single point with band energies, 2 runs (36 atoms, 45 k-points): 15 s (bands at 23 k-points) and 21 s (bands at 47 k-points) on 16 vCPUs (Intel Xeon).", "s-dftd3, D3 dispersion energies at several volumes (36 atoms): 1 s on 4 vCPUs (AMD EPYC).", "Together these used 18 vCPU-minutes."]}}